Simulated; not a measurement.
{"formula": "NH4CoBr3", "space_group": "P-1", "property": "magnetic ground state among collinear orders", "method": {"name": "r²SCAN+U+rVV10 (U = 2.3 eV on Co)", "program": "dft", "known_error": "On oxides and halides with a U in our tests, it told rightly whether a magnet has a net moment or is an antiferromagnet in 158 of 184, missed measured ordered moments by 0.3 μB on average, and gave an order to 10 of 11 that really have none. Its competing phases and elements may have used any of our builds. Put on one zero, their energies agreed within 0.13 meV per atom in nine of ten, but about one magnetic run in fifty ended in another state."}, "notes": ["The moments are spins alone, and a site's is that within a sphere whose radius is about 0.4 of its atom's shortest bond.", "A label such as Co2 counts that element's sites, in the structure's order.", "In our tests on five chlorides and bromides, the gap in r²SCAN with a U was up to 1.5 eV too narrow."], "caution": "Some of these results are doubtful; see the notes after them.", "values": {"magnetic_order": "antiferromagnetic", "kind_of_order_is_decided_in_this_method": true, "net_moment_μB_per_formula_unit": 0.0, "site_moments_μB": {"Co2": [2.66, -2.66], "Co1": [2.66, -2.66], "Br3": [0.06, -0.06], "Br1": [0.07, -0.07], "Br2": [0.07, -0.07]}, "list_of_orders": [{"order": "spins opposed in none of the Co1–Co2 pairs at 3.15 Å, half of the Co2–Co2 pairs at 7.28 Å and all at 7.36 Å", "energy_meV_per_magnetic_atom": -2.1}, {"order": "the ground state's order (spins opposed in none of the Co1–Co2 pairs at 3.15 Å, all of the Co2–Co2 pairs at 7.28 Å and none at 7.36 Å)", "energy_meV_per_magnetic_atom": -2.1}, {"order": "spins opposed in none of the Co1–Co2 pairs at 3.15 Å, half of the Co2–Co2 pairs at 7.28 Å and none at 7.36 Å", "energy_meV_per_magnetic_atom": -1.0}, {"order": "parallel spins", "energy_meV_per_magnetic_atom": 0}, {"order": "spins opposed in all of the Co1–Co2 pairs at 3.15 Å, half of the Co2–Co2 pairs at 7.28 Å and all at 7.36 Å", "energy_meV_per_magnetic_atom": 2.3}]}, "structure": {"cell": {"a": 7.272, "b": 6.304, "c": 7.364, "alpha": 88.62, "beta": 59.59, "gamma": 84.04}, "sites": [["N", "2i", 0.1665, 0.7172, 0.6569], ["H", "2i", 0.0262, 0.7417, 0.8002], ["H", "2i", 0.1515, 0.7976, 0.5412], ["H", "2i", 0.1982, 0.5575, 0.6164], ["H", "2i", 0.2926, 0.7639, 0.6672], ["Co", "1d", 0.5, 0, 0], ["Co", "1e", 0.5, 0.5, 0], ["Br", "2i", 0.1697, 0.7914, 0.1917], ["Br", "2i", 0.3076, 0.2787, 0.87], ["Br", "2i", 0.3694, 0.2568, 0.3259]], "relaxed_in": "r²SCAN+U+rVV10 (U = 2.3 eV on Co)", "starting_structure": "a calculated one from the Alexandria database"}, "ground_state": {"method": "r²SCAN+U+rVV10", "program": "dft", "energy_above_hull_meV_per_atom": 10}, "notes_on_the_results": {"notes": ["By their coarse meshes of k-points, the list's energies can be several meV off.", "The crystal's relaxation began in space group P-1 with 36 atoms in the primitive cell, and ended within 0.03 Å of a smaller cell in that group.", "Spins are parallel out to 6.30 Å, and opposed in all of the Co1–Co1 pairs at 7.27 Å and in all of the Co2–Co2 pairs at 7.27 Å. The spins form alternating (100) layers, 6.2 Å apart.", "This is the lowest state found from 32 collinear starts. The list's distances and energies, per Co, are from rougher runs with fewer k-points, on the structure relaxed from parallel spins. With the two compared states relaxed and with the full k-points, this state lies 2.1 meV per Co below parallel spins. The list leaves out further states, from +0.1 up.", "The electrons with a U may settle in several states, and this is the lowest that a search found in this cell. A run that starts from free atoms' orbitals, with high parallel spins, ends instead in another insulating state. Before DFT's relaxation, which may have begun from a structure that a learned potential had relaxed, that lies 5 meV per atom above the lowest state that a search of the orbitals finds."]}}